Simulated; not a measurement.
{"formula": "La4Ni2Ga5", "space_group": "P2/m", "property": "relaxed structure and formation energy", "method": {"name": "r²SCAN", "program": "dft", "known_error": "On alloys and other crystals with few anions or none in our tests, it missed measured formation enthalpies by 0.05 eV per atom and volumes by 1.5% on average. Its competing phases and elements may have used any of our builds. Put on one zero, their energies agreed within 0.13 meV per atom in nine of ten, but about one magnetic run in fifty ended in another state."}, "notes": ["The hull is built from a list of measured and predicted phases of these elements, in the same method. Most of those were relaxed by a learned potential and then loosely by DFT, which in a few left the potential's cell as it was.", "In our tests the cohesive energies of 22 transition metals missed by 0.4 eV per atom on average, and a compound carries its elements' errors in proportion.", "The states at the Fermi level are averaged over about 0.1 eV.", "A label such as La1 counts that element's sites, in the structure's order.", "The formation energy is relative to double hcp La, ferromagnetic fcc Ni and α-Ga.", "Our list of phases has no other structure of this formula, so none was compared."], "caution": "Some of these results are doubtful; see the notes after them.", "values": {"formation_energy_eV_per_atom": -0.522, "energy_above_hull_meV_per_atom": 163, "cohesive_energy_eV_per_atom": 4.09, "band_gap_eV": 0.0, "states_at_fermi_level_per_eV_per_atom": 0.85, "unenhanced_sommerfeld_coefficient_mJ_per_K2_per_mol_of_atoms": 2.0, "density_g_per_cm3": 6.57, "volume_Å3_per_atom": 23.48, "magnetic_order": "none", "dimensions_of_bonding": 3, "is_polar": false, "nearest_neighbours_Å": {"Ni–Ni": 2.3, "Ni–Ga": 2.37, "Ga–Ga": 2.56, "La–Ni": 2.89, "La–Ga": 3.16}, "neighbours": {"La1": "2 Ni at 2.89 Å (100° apart), 6 Ga (2 at 3.23, 2 at 3.26 and 2 at 3.31 Å) and 2 La at 3.76 and 3.80 Å [2 more Ni at 3.63 Å]", "La2": "8 Ga at 3.16 to 3.28 Å, 2 Ni at 3.26 Å and 3 La (1 at 3.75, 1 at 3.76 and 1 at 3.80 Å)", "Ni": "1 Ni at 2.30 Å, 2 Ga at 2.37 and 2.40 Å and 4 La (2 at 2.89 and 2 at 3.26 Å)", "Ga1": "2 Ga at 2.56 Å (180° apart) and 4 La at 3.28 Å", "Ga2": "1 Ni at 2.37 Å, 1 Ga at 2.56 Å (Ni–Ga–Ga 135°) and 6 La (2 at 3.16, 2 at 3.23 and 2 at 3.31 Å)", "Ga3": "1 Ni at 2.40 Å, 2 Ga at 2.56 and 2.74 Å and 6 La (2 at 3.21, 2 at 3.22 and 2 at 3.26 Å)"}, "lowest_mixture_of_other_formulas": [{"formula": "LaNiGa", "space_group": "P2_1/c", "share_of_atoms": 0.545, "formation_energy_eV_per_atom": -0.615, "structure_is_from": "the Materials Project"}, {"formula": "La2Ga3", "space_group": "Cmcm", "share_of_atoms": 0.455, "formation_energy_eV_per_atom": -0.768, "structure_is_from": "Alexandria"}], "energy_above_that_mixture_meV_per_atom": 163}, "structure": {"cell": {"a": 6.66, "b": 4.444, "c": 8.744, "beta": 86.47}, "sites": [["La", "2m", 0.2298, 0, 0.6422], ["La", "2m", 0.2899, 0, 0.1531], ["Ni", "2n", 0.4914, 0.5, 0.369], ["Ga", "1b", 0, 0.5, 0], ["Ga", "2n", 0.1344, 0.5, 0.3892], ["Ga", "2n", 0.3639, 0.5, 0.8887]], "relaxed_in": "r²SCAN", "before_relaxation": {"source": "a guess, made by putting other elements into a known structure and scaling its cell", "space_group": "P2/m", "cell": {"a": 7.758, "b": 3.493, "c": 9.404, "beta": 94.68}, "sites": [["La", "2m", 0.2989, 0, 0.5663], ["La", "2m", 0.3112, 0, 0.1658], ["Ni", "2n", 0.4275, 0.5, 0.3719], ["Ga", "1b", 0, 0.5, 0], ["Ga", "2n", 0.043, 0.5, 0.337], ["Ga", "2n", 0.352, 0.5, 0.862]]}}, "notes_on_the_results": {"notes": ["DFT reaches this structure both by itself and after a learned potential has taken the relaxation's first steps. No distortion of lower symmetry was looked for, except any that an order of spins or orbitals brings, so the crystal may be unstable against one.", "The crystal's relaxation moved far from the starting structure.", "No lower state came from starting with parallel or opposed spins."]}, "run_times": {"relaxation_and_ground_state": ["The learned potential PET-OMat, first guess at the structure, which DFT may not use (11 atoms): 13 s on 4 vCPUs (AMD EPYC).", "r²SCAN single point, 5 runs (11 atoms): from 14 s (120 k-points, light settings) to 39 s (40 k-points, spin-polarised) on 4 vCPUs (AMD EPYC), summing to 1.9 min.", "r²SCAN single point, 15 runs: from 10 s (11 atoms, 120 k-points, spin-polarised, light settings) to 19 s (22 atoms, 64 k-points, spin-polarised, light settings) on 16 vCPUs (AMD EPYC), summing to 3.6 min.", "r²SCAN relaxation, 7 runs (11 atoms): from 7 s (60 k-points, 2 steps) to 35 s (144 k-points, 15 steps) on 16 vCPUs (AMD EPYC), summing to 1.9 min.", "r²SCAN single point with band energies (11 atoms, 180 k-points, bands at 226 k-points): 20 s on 16 vCPUs (AMD EPYC).", "Together these used 1.7 vCPU-hours."]}}